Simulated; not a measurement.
{"material": "amorphous Si₀.₈Hf₀.₂O₂ on monolayer MoS₂", "family": "amorphous insulators on monolayer channels", "design": {"channel": "MoS2", "host": "Si", "guest": "Hf", "share": 0.2, "nitrogen": 0}, "what": "one periodic stack of amorphous Si₀.₈Hf₀.₂O₂ and monolayer MoS₂, with two interfaces", "formula": "Hf8Mo12H8O84S24Si32", "method": "A stack is periodic, with one perfect trigonal prismatic sheet of 12 formula units between the two faces of a film of the insulator. The film was melted and quenched alone by the learned potential PET-MAD, with every mass set to 25 u, and four hydrogens on each face, which extra anions balance (two H₂O in an oxide). Restraints kept it within 21 Å, the anions apart, and each hydrogen on an anion near its face. That potential, with D3's dispersion, laid the sheet on the film and set the stack's height. Then r²SCAN+rVV10 relaxed its atoms for up to about eight steps at Γ, and r²SCAN at one other k-point lined up the sheet and the film's middle by the potentials at their atoms. The insulator's edges are medians over 6 cells of the glass alone, which PET-MAD quenched and r²SCAN relaxed. They are from PBE0 with 1/ε∞ of exact exchange, in one snapshot of PET-MAD's zero-point and 300 K vibrations. The sheet is cut from the 2H crystal, as r²SCAN+rVV10 relaxes that. Its edges are the free sheet's in HSE06, each moved as spin–orbit coupling moves r²SCAN's. The code is our DFT code, but for the crystal, the spin–orbit shifts and the glass's ε∞, which are VASP's.", "check_against_measurements": {"summary": "This method failed its check, against 20 barriers for holes by photoemission on MoS₂ and WS₂ of one or more layers. A change of insulator was 1.31 eV off (root mean square), where 0.5 was allowed and predicting no change gives 1.28. The values were 1.0 eV off, and the worst, one each of TiO₂ and ZnO, 2.5 eV. Three changes of channel on silica were 0.95 eV off, against 0.57. Six conduction edges by internal photoemission were from 0.4 eV too low to 1.4 eV too high. These figures are from before hydrogen was tethered to the anions in the melt. The channel's gap, which the barrier for electrons subtracts, is unchecked, as are the density, the permittivity and the bonds.", "properties": {}}, "caveats": ["The barriers rest on the dipoles of the film's faces, which the potential and the assumed amount of hydrogen set, and the standard errors leave that out. The potential feels no long-range field, and nothing keeps a film unpolarised. So a stack's barriers are for the film's middle, between faces whose own can differ by 2 eV. An insulator that is grown on a sheet may meet it quite differently, and its screening of the sheet's gap isn't included.", "A stack has a gap if r²SCAN gives it over 0.3 eV at its one k-point. The others are averaged in, and the mean is unsound if they are the majority.", "By our own rule, a cell is partly crystallised if its cations' strongest Bragg peak is over half a perfect crystal's. Glassy ones have 0.15 to 0.4 of it, and some lie between.", "The hybrid's gaps of these glasses can miss those of real films by about 2 eV either way. Silica's is 9.9 eV against a measured 8.9 (Afanas'ev and Stesmans, 2000).", "The quick quench leaves defects in some films, such as molecules of water, or silicon with under four anions."], "against_photoemission": "This very pair wasn't compared. In the check's SiO₂ on monolayer MoS₂, the insulator's conduction edge over the channel's valence edge is 1.41 eV above one group's measured value. In the check's SiO₂ on multilayer MoS₂, the insulator's conduction edge over the channel's valence edge is 0.97 eV above one group's measured value. This design may miss by another amount.", "this_stack": {"electron_barrier_ev": 3.27, "hole_barrier_ev": 3.596, "r2scan_gap_at_one_k_point_ev": 2.125}, "mean_of_all_stacks": {"electron_barrier_ev": 3.013, "hole_barrier_ev": 3.854, "percent_with_a_gap": 100.0}, "partly_crystallised": false, "strongest_bragg_peak_of_the_cations": 0.167, "closest_pair_across_without_hydrogen": {"atoms": "S–O", "angstrom": 3.09}, "hydrogens_on_no_anion": 0, "oxygens_with_two_or_more_hydrogens": 1, "silicons_with_under_four_anions": 0, "quench_ps": 13.8, "structure_from_learned_potential": {"lattice_angstrom": [[11.0, 0.0, 0.0], [-5.5, 9.526, 0.0], [0.0, 0.0, 27.815]], "sites_fractional": [["Mo", 0.1973, 0.6678, 0.0533], ["S", 0.864, 0.335, 0.9973], ["S", 0.8632, 0.3349, 0.109], ["Mo", 0.365, 0.0025, 0.0528], ["S", 0.0308, 0.6664, 0.9971], ["S", 0.0306, 0.6689, 0.1087], ["Mo", 0.1977, 0.1691, 0.0529], ["S", 0.8633, 0.8348, 0.9972], ["S", 0.8675, 0.8362, 0.1078], ["Mo", 0.3642, 0.501, 0.0537], ["S", 0.0309, 0.1692, 0.9971], ["S", 0.0309, 0.1684, 0.1089], ["Mo", 0.5314, 0.8352, 0.0537], ["S", 0.1971, 0.5006, 0.9978], ["S", 0.1965, 0.5013, 0.1094], ["Mo", 0.5307, 0.3345, 0.0534], ["S", 0.1992, 0.0037, 0.9967], ["S", 0.1989, 0.0031, 0.1079], ["Mo", 0.6979, 0.6673, 0.0537], ["S", 0.3651, 0.3357, 0.9976], ["S", 0.3636, 0.3341, 0.1095], ["Mo", 0.8646, 0.0027, 0.0529], ["S", 0.5324, 0.6681, 0.9985], ["S", 0.5315, 0.6686, 0.1098], ["Mo", 0.6969, 0.1686, 0.053], ["S", 0.3651, 0.8346, 0.9976], ["S", 0.3639, 0.8359, 0.1091], ["Mo", 0.8635, 0.5009, 0.0531], ["S", 0.5309, 0.1691, 0.9971], ["S", 0.5305, 0.1681, 0.109], ["Mo", 0.0326, 0.8354, 0.0523], ["S", 0.6968, 0.5012, 0.9974], ["S", 0.6976, 0.5009, 0.1094], ["Mo", 0.0299, 0.3344, 0.0533], ["S", 0.6967, 0.0015, 0.9973], ["S", 0.6982, 0.0034, 0.1091], ["Si", 0.1317, 0.9611, 0.2644], ["O", 0.4458, 0.2773, 0.6932], ["O", 0.9627, 0.233, 0.6376], ["O", 0.4439, 0.1558, 0.3508], ["O", 0.2425, 0.4952, 0.2759], ["O", 0.0736, 0.7944, 0.5609], ["O", 0.0501, 0.0462, 0.2775], ["O", 0.6818, 0.54, 0.7765], ["O", 0.4151, 0.3984, 0.3109], ["O", 0.2461, 0.9015, 0.6346], ["O", 0.2986, 0.3597, 0.8851], ["O", 0.1909, 0.7444, 0.7295], ["O", 0.3772, 0.3103, 0.5525], ["O", 0.2546, 0.096, 0.4194], ["O", 0.3021, 0.0503, 0.2688], ["Si", 0.3621, 0.5227, 0.8675], ["O", 0.5599, 0.0719, 0.2843], ["O", 0.5449, 0.9782, 0.5216], ["Hf", 0.592, 0.648, 0.7566], ["O", 0.2357, 0.7067, 0.307], ["Si", 0.3173, 0.2395, 0.8509], ["O", 0.9644, 0.1115, 0.3538], ["Si", 0.3576, 0.0469, 0.3947], ["O", 0.8354, 0.728, 0.5167], ["Hf", 0.6632, 0.7586, 0.2597], ["Si", 0.9655, 0.7155, 0.4137], ["Si", 0.4377, 0.4689, 0.576], ["O", 0.3379, 0.5408, 0.5795], ["O", 0.6384, 0.0233, 0.7704], ["Si", 0.7228, 0.1435, 0.3029], ["Si", 0.7723, 0.2382, 0.4076], ["Si", 0.4868, 0.8959, 0.7809], ["O", 0.794, 0.467, 0.8736], ["O", 0.8133, 0.3068, 0.2866], ["O", 0.5754, 0.5768, 0.5457], ["Si", 0.7188, 0.727, 0.5518], ["O", 0.5, 0.5649, 0.8345], ["O", 0.8058, 0.8477, 0.3109], ["Hf", 0.6172, 0.3161, 0.6567], ["Hf", 0.6503, 0.4922, 0.8433], ["O", 0.4488, 0.026, 0.4358], ["Si", 0.4573, 0.1374, 0.2925], ["O", 0.0363, 0.6646, 0.373], ["O", 0.7267, 0.2229, 0.6678], ["O", 0.3935, 0.6522, 0.9071], ["O", 0.1827, 0.9824, 0.7324], ["Si", 0.2176, 0.8794, 0.7619], ["O", 0.7737, 0.7439, 0.6062], ["O", 0.2535, 0.0728, 0.8691], ["Hf", 0.1311, 0.3142, 0.7657], ["O", 0.5379, 0.2882, 0.2657], ["O", 0.7684, 0.7149, 0.8661], ["O", 0.7984, 0.6211, 0.4113], ["O", 0.0794, 0.9589, 0.4941], ["O", 0.4309, 0.752, 0.7455], ["O", 0.081, 0.9115, 0.2093], ["Si", 0.0019, 0.7958, 0.5108], ["O", 0.7321, 0.3598, 0.4042], ["Si", 0.7774, 0.672, 0.6567], ["O", 0.1885, 0.3374, 0.3897], ["Si", 0.2373, 0.8713, 0.578], ["Si", 0.3381, 0.7269, 0.8671], ["Si", 0.1569, 0.7719, 0.3364], ["O", 0.239, 0.2464, 0.8028], ["Si", 0.3929, 0.3879, 0.6813], ["O", 0.5166, 0.813, 0.6007], ["O", 0.5316, 0.4401, 0.4101], ["O", 0.2308, 0.3269, 0.6644], ["O", 0.7433, 0.8426, 0.7809], ["O", 0.6189, 0.5631, 0.2515], ["Si", 0.9082, 0.0155, 0.3069], ["O", 0.006, 0.8787, 0.405], ["O", 0.4836, 0.3025, 0.8488], ["Hf", 0.3832, 0.4512, 0.3739], ["O", 0.5363, 0.2312, 0.5963], ["O", 0.6691, 0.6829, 0.6925], ["O", 0.0366, 0.1542, 0.7178], ["Si", 0.5556, 0.0907, 0.4812], ["Si", 0.3428, 0.6474, 0.3015], ["O", 0.303, 0.6582, 0.6595], ["Si", 0.0293, 0.2178, 0.3987], ["O", 0.2715, 0.8976, 0.3688], ["O", 0.0317, 0.1201, 0.4416], ["Hf", 0.1083, 0.93, 0.6681], ["O", 0.3811, 0.9571, 0.7769], ["O", 0.7007, 0.8593, 0.5361], ["O", 0.4722, 0.8338, 0.8351], ["O", 0.4804, 0.7462, 0.2693], ["O", 0.079, 0.0681, 0.6337], ["Si", 0.5675, 0.435, 0.2886], ["O", 0.7253, 0.0683, 0.5936], ["O", 0.7729, 0.0146, 0.6848], ["Si", 0.0738, 0.1943, 0.6602], ["Si", 0.1793, 0.9008, 0.8652], ["O", 0.5252, 0.2097, 0.5037], ["O", 0.7108, 0.1346, 0.3612], ["O", 0.2617, 0.8155, 0.8833], ["Hf", 0.817, 0.0331, 0.7547], ["O", 0.75, 0.5143, 0.6501], ["O", 0.9338, 0.7622, 0.6779], ["O", 0.7102, 0.157, 0.4578], ["O", 0.0229, 0.7087, 0.4672], ["O", 0.1756, 0.5002, 0.7376], ["O", 0.4817, 0.4615, 0.6316], ["O", 0.4117, 0.4827, 0.7276], ["O", 0.7547, 0.8544, 0.2013], ["O", 0.6805, 0.4833, 0.332], ["O", 0.4015, 0.6299, 0.3538], ["O", 0.082, 0.8261, 0.2988], ["O", 0.3173, 0.0258, 0.5523], ["Si", 0.6831, 0.4712, 0.3902], ["O", 0.2769, 0.7484, 0.5703], ["Si", 0.6214, 0.9319, 0.5624], ["O", 0.947, 0.2088, 0.7933], ["Si", 0.2721, 0.6563, 0.717], ["O", 0.8005, 0.0613, 0.2812], ["Si", 0.3552, 0.6857, 0.6035], ["Si", 0.4329, 0.1946, 0.5514], ["O", 0.1274, 0.8409, 0.8116], ["O", 0.9389, 0.2932, 0.4097], ["O", 0.0356, 0.8378, 0.8973], ["O", 0.2553, 0.5683, 0.8386], ["Si", 0.7918, 0.1316, 0.6459], ["Si", 0.0934, 0.0149, 0.4398], ["H", 0.9018, 0.338, 0.2709], ["H", 0.1127, 0.8544, 0.1937], ["H", 0.853, 0.8928, 0.1944], ["H", 0.2858, 0.4386, 0.2709], ["H", 0.8587, 0.4463, 0.8883], ["H", 0.8666, 0.7545, 0.8766], ["H", 0.0423, 0.8853, 0.9272], ["H", 0.7656, 0.7778, 0.8414]]}, "structure_after_r2scan": {"lattice_angstrom": [[11.0, 0.0, 0.0], [-5.5, 9.526, 0.0], [0.0, 0.0, 27.815]], "sites_fractional": [["Mo", 0.2418, 0.668, 0.0542], ["S", 0.9084, 0.3352, 0.9978], ["S", 0.9077, 0.3345, 0.1101], ["Mo", 0.4091, 0.0016, 0.054], ["S", 0.0751, 0.6676, 0.9979], ["S", 0.075, 0.6683, 0.1103], ["Mo", 0.2413, 0.1681, 0.054], ["S", 0.9072, 0.8349, 0.9986], ["S", 0.9078, 0.8343, 0.1094], ["Mo", 0.4079, 0.501, 0.0538], ["S", 0.0748, 0.1683, 0.9978], ["S", 0.0749, 0.1681, 0.1104], ["Mo", 0.5753, 0.8344, 0.0541], ["S", 0.2405, 0.5008, 0.9981], ["S", 0.2416, 0.5012, 0.1103], ["Mo", 0.5747, 0.3344, 0.054], ["S", 0.2424, 0.0017, 0.9979], ["S", 0.2427, 0.0018, 0.1098], ["Mo", 0.7403, 0.6667, 0.0542], ["S", 0.4081, 0.3343, 0.9977], ["S", 0.408, 0.3346, 0.1101], ["Mo", 0.908, 0.0024, 0.0541], ["S", 0.5752, 0.6675, 0.9979], ["S", 0.5737, 0.6668, 0.1102], ["Mo", 0.7413, 0.1682, 0.0537], ["S", 0.4091, 0.8351, 0.9984], ["S", 0.4089, 0.8348, 0.1104], ["Mo", 0.908, 0.5015, 0.0541], ["S", 0.5748, 0.1681, 0.9976], ["S", 0.5753, 0.1682, 0.1102], ["Mo", 0.0754, 0.8346, 0.0539], ["S", 0.7411, 0.501, 0.9978], ["S", 0.741, 0.5007, 0.1103], ["Mo", 0.0746, 0.3346, 0.0541], ["S", 0.7413, 0.0013, 0.9977], ["S", 0.7413, 0.0025, 0.11], ["Si", 0.1093, 0.9555, 0.2644], ["O", 0.4425, 0.2776, 0.6918], ["O", 0.9584, 0.2315, 0.6352], ["O", 0.4254, 0.1516, 0.3511], ["O", 0.2226, 0.4905, 0.2759], ["O", 0.0559, 0.7892, 0.5605], ["O", 0.0244, 0.0366, 0.2784], ["O", 0.675, 0.5444, 0.7736], ["O", 0.3918, 0.391, 0.3123], ["O", 0.2047, 0.8894, 0.6406], ["O", 0.2988, 0.3782, 0.8831], ["O", 0.1888, 0.743, 0.7354], ["O", 0.3567, 0.31, 0.554], ["O", 0.2316, 0.0932, 0.4171], ["O", 0.2791, 0.0471, 0.2701], ["Si", 0.367, 0.5433, 0.867], ["O", 0.5355, 0.0651, 0.2837], ["O", 0.5194, 0.9731, 0.5223], ["Hf", 0.5814, 0.652, 0.7571], ["O", 0.2151, 0.7012, 0.307], ["Si", 0.3172, 0.2545, 0.8513], ["O", 0.9388, 0.1044, 0.354], ["Si", 0.3343, 0.0413, 0.3939], ["O", 0.8199, 0.7294, 0.516], ["Hf", 0.6446, 0.7559, 0.2601], ["Si", 0.9437, 0.7089, 0.4135], ["Si", 0.4207, 0.4699, 0.5764], ["O", 0.3239, 0.5448, 0.5817], ["O", 0.6451, 0.0277, 0.7672], ["Si", 0.6967, 0.131, 0.303], ["Si", 0.7456, 0.2288, 0.4076], ["Si", 0.4935, 0.9066, 0.7815], ["O", 0.8011, 0.4709, 0.863], ["O", 0.789, 0.2924, 0.285], ["O", 0.559, 0.575, 0.546], ["Si", 0.7017, 0.7274, 0.5505], ["O", 0.5018, 0.5797, 0.8327], ["O", 0.783, 0.8352, 0.313], ["Hf", 0.6168, 0.3258, 0.6547], ["Hf", 0.6549, 0.5026, 0.8404], ["O", 0.4198, 0.0161, 0.4362], ["Si", 0.4355, 0.1332, 0.2926], ["O", 0.0143, 0.6584, 0.3726], ["O", 0.7271, 0.2324, 0.6626], ["O", 0.4129, 0.6733, 0.908], ["O", 0.1797, 0.9837, 0.7361], ["Si", 0.2221, 0.8851, 0.7644], ["O", 0.7566, 0.7504, 0.605], ["O", 0.2546, 0.0898, 0.8715], ["Hf", 0.1444, 0.3069, 0.7535], ["O", 0.516, 0.2841, 0.2657], ["O", 0.7763, 0.7236, 0.8632], ["O", 0.7767, 0.6135, 0.4118], ["O", 0.0678, 0.956, 0.4933], ["O", 0.4313, 0.7532, 0.7496], ["O", 0.0641, 0.9108, 0.2088], ["Si", 0.9863, 0.7928, 0.5104], ["O", 0.706, 0.3508, 0.4043], ["Si", 0.7576, 0.6818, 0.6565], ["O", 0.1628, 0.331, 0.3892], ["Si", 0.2121, 0.8688, 0.5839], ["Si", 0.3552, 0.754, 0.8711], ["Si", 0.1342, 0.7651, 0.3357], ["O", 0.2377, 0.2519, 0.802], ["Si", 0.3881, 0.3877, 0.6826], ["O", 0.5056, 0.8174, 0.6015], ["O", 0.5085, 0.4351, 0.4102], ["O", 0.2164, 0.3234, 0.6731], ["O", 0.7432, 0.842, 0.7783], ["O", 0.5958, 0.5597, 0.2534], ["Si", 0.8827, 0.0034, 0.3082], ["O", 0.9832, 0.8721, 0.4051], ["O", 0.4837, 0.3181, 0.849], ["Hf", 0.3588, 0.4457, 0.3746], ["O", 0.5314, 0.2462, 0.5945], ["O", 0.639, 0.6818, 0.6901], ["O", 0.0288, 0.1117, 0.7082], ["Si", 0.5272, 0.0831, 0.4813], ["Si", 0.3235, 0.6433, 0.3011], ["O", 0.3025, 0.6626, 0.664], ["Si", 0.0045, 0.2104, 0.3989], ["O", 0.2479, 0.8927, 0.3677], ["O", 0.0074, 0.1121, 0.4417], ["Hf", 0.0874, 0.9468, 0.6741], ["O", 0.3892, 0.9678, 0.7738], ["O", 0.6772, 0.8545, 0.5332], ["O", 0.4855, 0.8598, 0.8372], ["O", 0.4606, 0.743, 0.2689], ["O", 0.0966, 0.0823, 0.6229], ["Si", 0.5444, 0.4295, 0.2896], ["O", 0.7175, 0.0713, 0.5892], ["O", 0.7606, 0.0137, 0.6795], ["Si", 0.0684, 0.1869, 0.6537], ["Si", 0.1908, 0.9187, 0.8693], ["O", 0.4923, 0.1993, 0.5035], ["O", 0.685, 0.1242, 0.3615], ["O", 0.2827, 0.8449, 0.8894], ["Hf", 0.8166, 0.0278, 0.7481], ["O", 0.74, 0.5269, 0.6504], ["O", 0.9076, 0.7835, 0.6812], ["O", 0.6818, 0.1492, 0.458], ["O", 0.0033, 0.7031, 0.4667], ["O", 0.1779, 0.5003, 0.7411], ["O", 0.4638, 0.4611, 0.6321], ["O", 0.4013, 0.4731, 0.7307], ["O", 0.7466, 0.8443, 0.2023], ["O", 0.6587, 0.476, 0.3324], ["O", 0.3818, 0.6251, 0.3534], ["O", 0.059, 0.8181, 0.2977], ["O", 0.3004, 0.0267, 0.5608], ["Si", 0.6596, 0.4644, 0.3905], ["O", 0.2601, 0.7515, 0.5774], ["Si", 0.6044, 0.9314, 0.561], ["O", 0.9565, 0.2097, 0.7787], ["Si", 0.2705, 0.6581, 0.7217], ["O", 0.7691, 0.0418, 0.2825], ["Si", 0.3448, 0.6904, 0.6072], ["Si", 0.4128, 0.194, 0.5534], ["O", 0.1438, 0.8525, 0.8161], ["O", 0.9123, 0.2838, 0.4103], ["O", 0.0408, 0.8445, 0.8979], ["O", 0.2647, 0.6, 0.8417], ["Si", 0.7847, 0.1338, 0.6416], ["Si", 0.0726, 0.0098, 0.4391], ["H", 0.8874, 0.3323, 0.2786], ["H", 0.1075, 0.8663, 0.1918], ["H", 0.8414, 0.8698, 0.1935], ["H", 0.2654, 0.4337, 0.2705], ["H", 0.8816, 0.4596, 0.8636], ["H", 0.875, 0.7632, 0.8736], ["H", 0.0334, 0.8742, 0.9299], ["H", 0.773, 0.787, 0.8387]]}, "definitions": "The barrier for holes is the channel's valence edge less the insulator's, and that for electrons is the insulator's conduction edge less the channel's. By our own rule, the glass's valence edge passes over one filled level for every 20 anions, which in oxides usually puts it 0.2 to 0.7 eV under the highest, and with nitrogen can put it further. Its conduction edge passes over up to as many empty levels that are spread over fewer than ten atoms.", "run_times": ["r²SCAN and HSE06 on the channel in our DFT code, 2 runs (3 to 12 atoms): 8 to 30 s each on 16 vCPUs (AMD EPYC, Intel Xeon).", "melt, quench and vibrations of the glass with PET-MAD, 6 runs (105 atoms): 878 to 936 s each on 4 vCPUs (Intel Xeon).", "r²SCAN relaxation of the glass in our DFT code, 6 runs (105 atoms): 92 to 231 s each on 16 vCPUs (AMD EPYC, Intel Xeon).", "levels of the glass in our DFT code, once with HSE06 and twice with dielectric-dependent PBE0, 6 runs (105 atoms): 227 to 608 s each on 16 vCPUs (AMD EPYC, Intel Xeon).", "melt and quench of the film with PET-MAD, 16 runs (132 atoms): 794 to 2,226 s each on 4 vCPUs (AMD EPYC, Intel Xeon).", "relaxation of the sheet on the film with PET-MAD and D3, 16 runs (168 atoms): 414 to 734 s each on 4 vCPUs (AMD EPYC).", "r²SCAN+rVV10 relaxation of the stack in our DFT code, 16 runs (168 atoms): 65 to 199 s each on 16 vCPUs (AMD EPYC, Intel Xeon)."]}